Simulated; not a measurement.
{"material": "amorphous Bi₅₆Ta₄₄ oxide", "nominal_atomic_percent": {"Bi": 19.05, "O": 65.99, "Ta": 14.97}, "how_its_cells_were_made": "The learned potential PET-MAD-S 1.6 cooled 6 melts of about 100 atoms (starting temperature 4200 to 4500 K) at 91 to 99 K/ps, with its pressure corrected to DFT's, to 45% of their starting temperature, and then to 300 K in a few ps. VASP, in r²SCAN+rVV10 without spin, then relaxed each glass's atoms and volume at 0 K. Springs kept the hot anions from pairing. So fast a quench leaves more disorder than a real glass has, and the composition may really crystallise or unmix.", "cell": "Number 6 of 6. One cell's values scatter about the glass's.", "atoms_in_the_cell": {"Bi": 19, "O": 66, "Ta": 15}, "structure": {"method": "A learned potential's quench, last relaxed in r²SCAN+rVV10 by our DFT code.", "cubic_cell_side_angstrom": 11.537, "positions_angstrom": {"Bi": [[0.98, 4.83, 3.09], [5.36, 6.5, 7.92], [9.62, 6.98, 0.25], [9.28, 6.24, 6.09], [4.84, 1.41, 3.42], [2.39, 6.66, 10.65], [1.97, 2.78, 6.11], [11.43, 8.34, 8.5], [7.37, 9.92, 2.91], [6.8, 9.65, 6.24], [5.08, 0.84, 11.29], [9.6, 2.8, 3.29], [3.88, 7.45, 3.78], [7.54, 4.06, 8.87], [2.06, 6.31, 6.39], [10.81, 9.47, 4.78], [3.26, 3.59, 9.72], [8.83, 0.31, 10.29], [5.96, 6.94, 0.28]], "O": [[7.57, 7.7, 7.36], [0.4, 6.3, 8.89], [8.76, 9.19, 4.39], [6.97, 0.18, 11.39], [0.85, 1.15, 1.73], [4.67, 11.24, 1.72], [9.69, 7.8, 9.49], [4.79, 2.46, 1.53], [5.56, 0.44, 6.03], [11.19, 2.92, 7.02], [5.0, 11.41, 8.66], [6.87, 1.95, 7.47], [5.61, 8.69, 1.61], [6.57, 2.83, 4.78], [9.24, 4.83, 3.87], [0.36, 0.35, 7.28], [4.28, 2.93, 6.39], [1.73, 4.18, 7.78], [9.02, 2.43, 5.64], [8.46, 2.49, 10.72], [2.69, 1.16, 4.14], [0.88, 10.54, 3.31], [9.18, 5.08, 10.97], [0.25, 10.82, 9.84], [11.19, 8.21, 3.01], [4.04, 4.7, 11.51], [10.73, 1.43, 11.31], [6.01, 9.23, 4.32], [4.23, 5.84, 5.75], [8.0, 10.05, 8.88], [0.89, 7.77, 0.43], [3.84, 7.74, 0.17], [3.81, 5.46, 8.98], [4.25, 10.24, 10.78], [2.77, 8.81, 2.42], [6.36, 4.69, 7.08], [2.92, 1.5, 8.0], [6.62, 5.54, 4.51], [5.14, 2.71, 9.21], [2.03, 7.59, 4.76], [6.9, 6.06, 9.44], [2.56, 10.32, 8.19], [2.99, 8.09, 9.17], [2.07, 10.41, 0.7], [4.88, 9.09, 7.14], [1.95, 1.05, 10.45], [11.28, 3.74, 9.83], [1.98, 4.65, 5.03], [8.72, 0.01, 6.26], [5.81, 8.43, 9.55], [7.26, 0.36, 3.92], [8.11, 6.59, 1.8], [10.58, 3.72, 1.47], [4.39, 3.71, 3.78], [5.68, 5.43, 2.02], [11.33, 5.58, 6.33], [2.21, 3.64, 1.87], [3.07, 5.88, 2.59], [11.03, 0.61, 4.86], [0.31, 2.85, 3.85], [7.88, 8.09, 11.21], [7.73, 3.49, 2.1], [9.52, 1.28, 8.44], [9.36, 4.95, 7.89], [11.08, 10.25, 0.9], [10.43, 8.08, 6.63]], "Ta": [[0.81, 9.08, 1.79], [1.58, 0.21, 8.7], [0.63, 0.16, 0.07], [11.35, 4.57, 8.07], [5.38, 4.32, 5.38], [7.79, 8.3, 9.22], [4.99, 1.46, 7.64], [7.52, 5.14, 2.84], [4.26, 9.51, 8.88], [10.21, 1.24, 6.72], [4.01, 4.26, 1.83], [3.95, 9.57, 1.04], [7.39, 1.3, 5.63], [0.94, 0.89, 3.57], [10.05, 3.36, 11.25]]}}, "density": {"method": "The volume that VASP's r²SCAN+rVV10 gave after the learned potential's quench.", "known_error": "It was 4% from the measured density (root mean square) in 45 oxide glasses and dense films.", "g_per_cm3": 8.37}, "thermal_conductivity": {"method": "Calculated by the harmonic theory of Allen and Feldman, in r²SCAN+rVV10 without spin, by our plane-wave PAW DFT code. That relaxed the cell's atoms again at its volume, to 0.003 eV/Å, and found its force constants by perturbation theory, at 500 eV and Γ. They were interpolated to 4×4×4 wavevectors, with the long-ranged forces of the Born charges. A mode's diffusivity sums its couplings to the others by the heat flux, and we gave that sum's delta function a Gaussian's standard deviation of 0.91 meV, which is four spacings of the lower half of the modes. The modes have Bose–Einstein statistics, and the structure is frozen at every temperature. Anharmonicity, the long free paths of sound waves, any electrons' heat and a film's interfaces are left out.", "known_error": "It usually reads low, and it failed its check on films. For about 55 bulk oxide glasses at room temperature, it gave a median 0.8 of the measured value, and 0.65 to 1.1 for eight in ten. About a quarter of those were measured as diffusivities, which we multiplied by our own heat capacities. For 19 oxide and nitride films the median was 0.8 too, but that range was 0.5 to 1.6, and it predicted the changes between one laboratory's films no better than assuming none. In–Zn and In–Ga–Zn oxides read 0.45 to 0.75, and no oxide of Hf or Zr could be checked. Other temperatures are nearly unchecked, and the cold values can be much lower still, as Si₃N₄'s was at 100 K.", "cautions": ["Some of these results are doubtful; see the notes after them."], "at_300_k_w_per_m_k": 0.601, "along_x_y_and_z_at_300_k_w_per_m_k": [0.605, 0.579, 0.618], "by_temperature_w_per_m_k": {"100 K": 0.312, "150 K": 0.42, "200 K": 0.501, "250 K": 0.559, "300 K": 0.601, "400 K": 0.653, "500 K": 0.682, "600 K": 0.699}, "notes_on_the_results": {"cautions": ["In this cell, some interpolated modes away from Γ are imaginary, and are left out."]}}, "dielectric_response": {"method": "Perturbation theory in r²SCAN+rVV10 by our DFT code, on a shifted 2×2×2 mesh, with the ions' part from the harmonic modes at Γ. One soft mode can dominate that part in a cell.", "known_error": "These weren't themselves checked against measurements. In 356 oxide cells both constants were a median 2% above those of a method in VASP, whose static constant erred by about 25% against measured oxides. That one was 1.6 to 1.8 times too high for five of nine films with much La or Zr, and only 0.4 to 0.6 of the four highest measured constants, those of Nb₂O₅, SrTa₂O₆, LaLuO₃ and a bismuth borate.", "electronic_dielectric_constant": 4.91, "static_dielectric_constant": 35.0, "mean_born_charges_e": {"Bi": 4.24, "O": -2.66, "Ta": 6.36}}, "run_times": ["r²SCAN+rVV10 relaxation, perturbation theory with a field and Allen–Feldman sums in our DFT code (100 atoms): 1,164 s on 16 vCPUs (AMD EPYC)."]}